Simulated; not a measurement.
{"step": "CH2OH* → HCHO* + H*", "face": "Al₃Sc(111)", "about": "Part of a network of reactions for the thermal atomic layer deposition of Al3Sc on itself. The slab was cut from the crystal at rev-vdW-DF2's lattice (a = 4.094 Å), and is 7.3 Å thick, with its lowest 50% of atoms held and Al and Sc outermost. In rev-vdW-DF2 it had the lowest surface energy of 9 endings of 5 low-index faces that aren't polar, each in its smallest cell, at chemical potentials midway between those of the film's equilibria with its two neighbouring solids. In rev-vdW-DF2's tests of this slab with Cl, CO and an adatom, a finer k-mesh than the energies' moved an energy of adsorption by up to 0.03 eV (2.3%), a wider cell (where the site was the same) by 0.04 eV (2.8%), and more held layers by 0.11 eV (7.6%), where the percentages are of those energies' mean size.", "method": "Plane-wave PAW DFT in our DFT code. rev-vdW-DF2 made the structures and vibrations, from starts that learned potentials proposed, and r²SCAN+rVV10, optB88-vdW and RPBE are single points on those structures. optB88-vdW is close kin to rev-vdW-DF2, so their agreement shows little, and RPBE has no dispersion, so it binds large fragments too weakly. A star marks what is adsorbed. Each fragment is alone in its cell on a clean face, where a film that grows is crowded and rough. Energies are electronic, with no zero-point energy unless they say so. The slab is Al48Sc16, with its lowest 32 atoms held, in a cell of 1.16 nm² by 22.5 Å, with a dipole correction. Its k-mesh is 2×2 shifted for structures and 3×3 shifted for energies, which are extrapolated from a Gaussian smearing of 0.2 eV. Each energy had a search for lower electronic states. rev-vdW-DF2's also tested for a magnet, and the other methods have spin only where it found one. Wavenumbers are with the slab held still, so by the reduced mass the stretch of a bond to one of its atoms is too low, by up to about half where that atom is much the lighter. Reactants and products are each at their lowest found, and apart, from runs that aren't among those timed here. Atoms count as bonded within 1.22 times the sum of their covalent radii plus 0.1 Å, and hollows of different stacking aren't told apart.", "search": "The learned potential PET-MAD began 18 scans and 40 guesses with the bonds half made, and refined the lowest, which it also tried at 24 other places. Another learned potential climbed from 32 copies of the lowest tops. DFT tried 3 of the lowest paths, and a lower one may exist. Moves between sites and conformers are taken to be faster than the step. One calculator jumped between all these structures, which is the likely cause of any warning on its trajectory's energy.", "known_errors": ["Against 15 barriers of small molecules on Ru, Rh, Ir and NiAl, derived from measurements (three are those of functionals that match molecular beams, one of them RPBE), the mean absolute error was 0.41 eV (46% of the mean size) in rev-vdW-DF2, 0.50 (55%) in r²SCAN+rVV10, 0.35 (39%) in optB88-vdW and 0.16 (18%) in RPBE. On average rev-vdW-DF2 put the 7 from the gas 0.56 eV (77%) too low, the 5 splittings on the surface 0.29 eV (31%) too low and the 3 recombinations 0.28 eV (22%) too high. In rev-vdW-DF2, 29 differences between them of over 0.2 eV (0.87 on average) were 58% off, and 86% had the right sign. So rev-vdW-DF2 missed our pass mark (0.2 eV and 25%, with differences under 50% off and 85% right in sign). RPBE met it. Trends between faces are barely tested. No measured case had a halogen, a precursor or a large ligand, or was on Mo or a silicide.", "A random 162 steps were searched again on PET-MAD alone, about three times as hard and from another seed. In rev-vdW-DF2 its top was over 0.1 eV lower (about 14% of a typical barrier) in 24, and that much higher in 11. Only 10 of the lower ones were converged saddles that lead to the products, and those were at most 0.5 eV lower.", "As a test of the program alone, VASP made r²SCAN+rVV10 single points on the same structures for 1099 steps of smaller fragments without spin. Its barriers differed from our DFT code's by a mean 0.004 eV (0.6% of their mean size), and by at most 0.03."], "outcome": "The top is a saddle that was converged on DFT's forces, with a negative curvature along its mode. DFT relaxations from its two sides gave the structures before and after it. Those could stop at 0.05 eV/Å, so either may be a shelf and no true minimum.", "top_above_the_reactants_eV": {"rev-vdW-DF2": 0.57, "r²SCAN+rVV10": 0.66, "optB88-vdW": 0.6, "RPBE": 0.62, "range": "0.09 eV, 15% of their mean size (0.09 eV without RPBE)"}, "reaction_energy_eV": {"rev-vdW-DF2": -1.14, "r²SCAN+rVV10": -1.21, "optB88-vdW": -1.21, "RPBE": -0.92, "range": "0.29 eV, 26% of their mean size (0.07 eV without RPBE)", "signs": "agree"}, "rates": {"about": "By transition-state theory, at kT/h over the highest in free energy of the top and the two sides, with no tunnelling, diffusion or count of equivalent paths. Where two fragments meet, a constant is per site, and is to be multiplied by both coverages. The adsorbate's atoms vibrate harmonically on a rigid slab, with imaginary modes and those under 50 cm⁻¹ raised to that, which understates the entropy of what is loosely bound.", "°C": [200, 300, 400], "forward": {"rev-vdW-DF2_zero_point_change_to_the_top_eV": -0.18, "rev-vdW-DF2_prefactor_over_the_top_at_300_°C_per_s": "2.8e+12", "log10_rate_constant_per_s": {"rev-vdW-DF2": [8.2, 9.0, 9.5], "r²SCAN+rVV10": [7.3, 8.2, 8.8], "optB88-vdW": [8.0, 8.8, 9.4], "RPBE": [7.7, 8.5, 9.2], "range": [0.9, 0.8, 0.7], "range_without_RPBE": [0.9, 0.8, 0.7]}}, "backward": {"rev-vdW-DF2_zero_point_change_to_the_top_eV": -0.04, "rev-vdW-DF2_prefactor_over_the_top_at_300_°C_per_s": "1.8e+13", "log10_rate_constant_per_s": {"rev-vdW-DF2": [-4.6, -1.5, 0.8], "r²SCAN+rVV10": [-6.4, -2.9, -0.5], "optB88-vdW": [-5.6, -2.3, 0.1], "RPBE": [-2.8, 0.0, 2.0], "range": [3.6, 2.9, 2.5], "range_without_RPBE": [1.8, 1.4, 1.3]}}}, "in_rev-vdW-DF2": {"apart": {"CH2OH*": "C to 1 Al and 1 Sc; O to 1 Sc", "HCHO*": "C to 1 Al and 1 Sc; O to 1 Al and 1 Sc", "H*": "H to 2 Al and 1 Sc"}, "along_the_path": {"before": {"eV_against_the_top_on_the_structures_mesh": -0.57, "parting_O4–H5_Å": 0.98, "bonded": "C to 1 Al and 1 Sc; O to 1 Sc"}, "top": {"eV_against_the_top_on_the_structures_mesh": 0.0, "parting_O4–H5_Å": 1.37, "bonded": "C to 1 Al and 1 Sc; O to 1 Sc; H to 1 Sc"}, "after": {"eV_against_the_top_on_the_structures_mesh": -0.96, "parting_O4–H5_Å": 2.67, "bonded": "C to 1 Al and 1 Sc; O to 1 Sc; H to 2 Al and 1 Sc"}}, "at_the_top": {"bonds_to_the_slab_Å": {"C1–Al(s)": [2.18], "C1–Sc(s)": [2.51], "O4–Sc(s)": [2.07], "H5–Sc(s)": [2.03]}, "own_bonds_Å": {"C1–H2": 1.1, "C1–H3": 1.11, "C1–O4": 1.42}, "bader_charge_e": -1.35, "bader_charges_e": {"C1": -0.17, "H2": 0.02, "H3": 0.02, "O4": -1.0, "H5": -0.23}, "work_function_eV": {"clean": 4.43, "with_it": 4.49}, "d_band_centre_of_the_bonded_atoms_when_clean_eV": 1.95, "largest_move_of_a_slab_atom_Å": 0.24, "wavenumbers_cm-1": "1289i 125 175 223 343 447 592 779 928 1112 1170 1218 1386 2876 2960", "structure_Å": "C1 0.00 0.00 1.89; H2 0.92 -0.41 2.33; H3 -0.26 0.95 2.39; O4 -1.05 -0.93 2.03; H5 -2.07 -0.37 1.31; Sc(s) -0.90 -1.42 0.03; Al(s) 0.53 1.05 0.05"}}, "run_times": ["a search for a fragment's poses with the learned potential PET-MAD (69 atoms): 170 s on 16 vCPUs (AMD EPYC).", "a search for a step's saddles with the learned potential PET-MAD (69 atoms): 680 s on 16 vCPUs (AMD EPYC).", "rev-vdW-DF2 search for a saddle and its ends in our DFT code, with the learned potential PET-MAD choosing the steps (69 atoms): 357 s on 16 vCPUs (AMD EPYC).", "rev-vdW-DF2 relaxation of a slab in our DFT code (64 atoms): 17 s on 16 vCPUs (AMD EPYC).", "rev-vdW-DF2 single point on a slab in our DFT code, with a search for lower electronic states, 3 runs (64 to 69 atoms): 12 to 294 s each on 16 vCPUs (AMD EPYC, Intel Xeon).", "r²SCAN+rVV10 single point on a slab in our DFT code, with a search for lower electronic states, 2 runs (64 to 69 atoms): 69 s each on 16 vCPUs (AMD EPYC).", "optB88-vdW single point on a slab in our DFT code, with a search for lower electronic states, 2 runs (64 to 69 atoms): 25 to 29 s each on 16 vCPUs (AMD EPYC).", "RPBE single point on a slab in our DFT code, with a search for lower electronic states, 2 runs (64 to 69 atoms): 25 to 26 s each on 16 vCPUs (AMD EPYC, Intel Xeon).", "searches for saddles and their ends with a learned potential, and not DFT (69 atoms): 11 s on one shared H100.", "rev-vdW-DF2 force constants of an adsorbate by finite differences in our DFT code (69 atoms): 258 s on 16 vCPUs (AMD EPYC)."]}